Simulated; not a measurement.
{"capacitor": "A film of tetragonal (P4mm) PbTiO₃ (001), 17 cation planes thick, ending in TiO₂, at the polar bulk's lattice, between Pt(001) electrodes, with Sn in place of all the outermost cations at the top face", "model": "It's a periodic stack at 0 K, which starts as one domain with abrupt, coherent interfaces, though the search may move their outermost anions. One slab of the electrode joins the film's top to the next image's bottom, which shorts the capacitor. The cell's area is 15.0 Å², each plane has 1 of the film's cations, and the electrodes are strained onto it. All but three planes at each face of the film move sideways as one, so in its middle the octahedra can't tilt, nor the film polarise in its plane. Each electrode is centred on the fourfold axis of a simple perovskite's cell, and the stack is held to whatever symmetry it has.", "method": "Plane-wave PAW DFT in VASP 6.6.1 at 520 eV, with 6 irreducible k-points, Gaussian smearing of 0.15 eV and no spin. For each face the learned potential PET-MAD proposed structures, from the registries that keep a simple perovskite's fourfold axis, at one orientation of the electrode. The whole stack's atoms and its third cell vector were then relaxed in r²SCAN+rVV10, with PET-MAD proposing the steps. Every other method is a single point on that structure. A barrier is the distance from the Fermi level to the film's band edge, extrapolated to its outermost cations along the straight line of the electrostatic potential at its middle's atoms, whose slope is the field. In a polar (001) fluorite that line is fitted with a tail from each face, which falls to 31% a plane, so its field is the one that the middle would have without the faces' distortions. r²SCAN+rVV10's edges are those of a crystal that repeats the film's middle, on a Γ-centred mesh and without spin–orbit coupling. Each other method's edges are those, moved by its difference from r²SCAN+rVV10 in the bulk. r²SCAN+rVV10, PBEsol, LDA and RPBE, whose gaps are too small, are each self-consistent in the whole stack. The values with HSE06's edges keep r²SCAN+rVV10's potential and Fermi level in the stack. HSE06's shift of the bulk's edges is calculated with the PAW file Pb_d, and everything else with Pb_d_GW. The polarisation is the Berry phase of the crystal that repeats the middle, and the displacement field adds the electrons' response to the film's field, by PBEsol's optical permittivity. A layer's offset is null where it lacks a fifth or more of the bulk's anions. A contact is a pair within 1.2 times the sum of its covalent radii, and isn't a bond where anions lie between two metals.", "known_errors": "These ideal interfaces miss our marks against measured ones, which are rough, oxidised and full of defects. Our 52 barriers with HSE06's edges are a mean of 0.6 eV (28%) off, counting three that we couldn't calculate as wholly wrong, and their changes between electrodes 0.47 eV (94%), with 71% of signs right. In GaN the Fermi level always came out too near the valence band, by up to 1.2 eV. In our own tests, HSE06 in the whole stack differed from its edges alone by a mean of 0.15 eV, and by up to 0.7 (25%). An electrode twice as thick moved two stacks' barriers by up to 0.07 eV (3%), and Quantum ESPRESSO matched VASP's PBEsol barriers to a mean of 0.01 eV (under 1%). The barriers' changes on switching also miss our mark. Eight are a mean of 0.7 eV (130%) from measured ones, which is worse than guessing no change. SrRuO₃'s screening length on BaTiO₃ is 2.1 and 3.4 times two measured ones. An electrode twice as thick moved two stacks' changes by 0.05 eV (14 and 10%). The four built-in voltages that we checked against measurements were a mean of 1.3 V (about 190%) off, and two had the wrong sign. These energies have no measured values to be checked against. Faces of nearly the same energy can have very different barriers, and the search can miss a lower one. Between HfO₂, Hf₀.₅Zr₀.₅O₂ and ZrO₂ on one electrode, beyond the usual shift between those films, 30% of the barriers differed by over 0.25 eV (14% of their mean), and the worst by 2.5 eV, which can reverse the change on switching. So such a difference may come from the face that was found, and not from the film or electrode.", "numerical_checks": {"polarised_upwards": "The relaxation took 14 DFT points, and left a largest force of 0.026 eV/Å. A single point with spin ended with no moment over 0.05 µB. A finer k-mesh moves PBEsol's barriers by up to 0.082 eV (4.8% of its gap), and the voltage across the film from 1.127 to 1.048 V (by 7%).", "polarised_downwards": "The relaxation took 5 DFT points, and left a largest force of 0.022 eV/Å. A single point with spin kept some moments, but changed the energy by under 0.005 eV a cell, which is too little to tell whether the stack is magnetic. A finer k-mesh moves PBEsol's barriers by up to 0.010 eV (0.6% of its gap), and the voltage across the film from 0.301 to 0.320 V (by 6%)."}, "doubts": ["Some of these results are doubtful; see the notes after them."], "the_film's_bulk": {"lattice": "stress-free", "atoms_in_its_cell": 5, "that_cell's_r²SCAN+rVV10_edges_A": [3.879, 3.879, 4.179], "angles_deg": [90.0, 90.0, 90.0], "gaps_eV": {"r²SCAN+rVV10": 2.04, "PBEsol": 1.7, "LDA": 1.64, "RPBE": 1.78, "TASK": 2.55, "HSE06": 2.94}, "the_polar_phase's_r²SCAN+rVV10_polarisation_across_the_film_uC_per_cm2": 91.8, "its_PBEsol_optical_permittivity": 6.77}, "the_electrodes": {"crystal": "fcc Pt", "face": "Pt(001)", "r²SCAN+rVV10_bulk_a_b_c_A": [3.935, 3.935, 3.935], "principal_strains_to_fit_the_film_percent": [-1.4, -1.4], "atomic_planes": 5, "atoms_in_its_first_plane": {"Pt": 2}}, "on_switching": {"about": "Each electrode keeps one registry in both polarities, but its bonding can change. The effective screening length is ε₀ times the barrier's change over the displacement field's, and is negative where that bonding outweighs the imperfect screening.", "the_bottom_electrode": {"electron_barrier_with_the_polarisation_pointing_away_less_towards_it_eV": {"the_methods_agree_in_sign": "yes"}}, "the_top_electrode": {"electron_barrier_with_the_polarisation_pointing_away_less_towards_it_eV": {"the_methods_agree_in_sign": "yes", "PBEsol_on_a_finer_k-mesh": -1.39}}, "built-in_voltage_as_the_top's_electron_barrier_less_the_bottom's_interpolated_to_no_displacement_field_V": {"the_methods_agree_in_sign": "yes"}, "mean_of_the_two_electron_barriers_upwards_less_downwards_eV": {"r²SCAN+rVV10": 1.25, "PBEsol": 1.07, "LDA": 1.06, "RPBE": 1.11, "the_methods_agree_in_sign": "yes"}, "energy_polarised_upwards_less_downwards_J_per_m2": {"r²SCAN+rVV10": -1.9, "PBEsol": -1.95, "LDA": -1.69, "RPBE": -2.62, "the_methods_agree_in_sign": "yes", "PBEsol_on_a_finer_k-mesh": -1.94}, "r²SCAN+rVV10_voltage_on_the_top_electrode_that_would_make_both_equally_stable_to_first_order_V": 0.96}, "what_the_change_does": {"about": "These are against the same capacitor with no change. The changed face was searched afresh, so they include any change in its reconstruction or registry, which can outweigh a small change's own effect.", "without_the_change": "It stays polar, with 93% of the bulk's polarisation across its middle.", "polarised_upwards": {"outcome": "It stays polar, with 114% of the bulk's polarisation across its middle.", "shift_of_the_top's_electron_barrier_eV": {"the_methods_agree_in_sign": "yes"}}, "polarised_downwards": {"outcome": "It stays polar, with 99% of the bulk's polarisation across its middle.", "shift_of_the_top's_electron_barrier_eV": {"r²SCAN+rVV10": -0.11, "PBEsol": 0.01, "LDA": 0.02, "RPBE": -0.01, "the_methods_agree_in_sign": "too close to tell"}}}, "polarised_upwards": {"outcome": "It stays polar, with 114% of the bulk's polarisation across its middle.", "between_the_outermost_cation_planes_A": 34.59, "barriers_at_the_bottom_and_top_eV": {"HSE06's edges on r²SCAN+rVV10's line-up": {"for_electrons": [1.77], "for_holes": [1.21]}, "r²SCAN+rVV10": {"for_electrons": [1.25, 2.5], "for_holes": [0.84, -0.41]}, "PBEsol": {"for_electrons": [1.01, 2.13], "for_holes": [0.74, -0.39]}, "LDA": {"for_electrons": [0.96, 2.08], "for_holes": [0.73, -0.39]}, "RPBE": {"for_electrons": [1.07, 2.21], "for_holes": [0.76, -0.38]}, "PBEsol_on_a_finer_k-mesh": {"for_electrons": [1.0, 2.05], "for_holes": [0.74, -0.31]}}, "r²SCAN+rVV10_in_the_middle": {"upward_polarisation_of_its_structure_at_no_field_uC_per_cm2": 104.6, "upward_displacement_field_uC_per_cm2": 106.8, "strain_across_the_film_percent": 2.3}, "r²SCAN+rVV10_cation_planes_from_the_bottom": {"height_A": [0.0, 2.3, 4.24, 6.56, 8.5, 10.82, 12.76, 15.09, 17.04, 19.36, 21.31, 23.64, 25.58, 27.92, 29.87, 32.24, 34.59], "cations'_offset_above_their_layer's_anions_A": [0.34, 0.56, 0.4, 0.57, 0.39, 0.58, 0.4, 0.58, 0.4, 0.59, 0.4, 0.58, 0.4, 0.6, 0.4, 0.63, 0.79], "that_offset_in_the_bulk_A": [0.34, 0.47, 0.34, 0.47, 0.34, 0.47, 0.34, 0.47, 0.34, 0.47, 0.34, 0.47, 0.34, 0.47, 0.34, 0.47, 0.34], "states_at_the_Fermi_level_per_eV_and_cation": [0.036, 0.0029, 0.00061, 7.4e-05, 1.9e-05, 1.1e-05, 1.1e-05, 9.8e-05, 0.00013, 0.0015, 0.0011, 0.014, 0.0039, 0.057, 0.012, 0.12, 0.069], "cations'_mean_Bader_charge_e": [2.23, 1.43, 2.27, 1.42, 2.28, 1.42, 2.27, 1.42, 2.27, 1.42, 2.27, 1.42, 2.27, 1.42, 2.27, 1.44, 2.1]}, "r²SCAN+rVV10_interfaces": {"bottom": {"outermost_cations_to_the_electrode's_first_plane_A": 2.39, "that_plane's_buckling_A": 0.0, "outermost_non-metals'_heights_beyond_those_cations_A": {"O": [0.34, 0.34]}, "contacts_from_the_film_to_the_electrode": [{"pair": "O–Pt", "per_nm2": 13.3, "shortest_and_mean_A": [2.04, 2.04]}, {"pair": "Ti–Pt", "per_nm2": 26.6, "shortest_and_mean_A": [3.08, 3.08]}], "Bader_charge_of_the_electrode's_nearer_half_e_per_nm2": 1.92, "outermost_non-metals'_mean_Bader_charges_e": {"O": -1.08}, "search": "Of 4 structures relaxed on PET-MAD, no other was distinct and low enough to try in DFT."}, "top": {"outermost_cations_to_the_electrode's_first_plane_A": 2.19, "that_plane's_buckling_A": 0.0, "outermost_non-metals'_heights_beyond_those_cations_A": {"O": [-0.79, -0.79]}, "contacts_from_the_film_to_the_electrode": [{"pair": "Sn–Pt", "per_nm2": 26.6, "shortest_and_mean_A": [2.93, 2.93]}], "Bader_charge_of_the_electrode's_nearer_half_e_per_nm2": -2.39, "outermost_non-metals'_mean_Bader_charges_e": {"O": -1.22}, "search": "Of 4 structures relaxed on PET-MAD, no other was distinct and low enough to try in DFT."}}, "r²SCAN+rVV10_structure": {"formula": "Ti8O26Pb8Sn1Pt10", "cell_A": [[3.879, 0.0, 0.0], [0.0, 3.879, 0.0], [0.0, 0.0, 47.255]], "atoms_x_y_z_A": "Pt 1.94 1.94 -4.44; Pt 0.00 0.00 -4.44; Pt 1.94 0.00 -2.39; Pt 0.00 1.94 -2.39; O 1.94 0.00 -0.34; O 0.00 1.94 -0.34; Ti 1.94 1.94 0.00; O 1.94 1.94 1.74; Pb 0.00 0.00 2.30; O 1.94 0.00 3.85; O 0.00 1.94 3.85; Ti 1.94 1.94 4.24; O 1.94 1.94 5.99; Pb 0.00 0.00 6.56; O 1.94 0.00 8.10; O 0.00 1.94 8.10; Ti 1.94 1.94 8.50; O 1.94 1.94 10.24; Pb 0.00 0.00 10.82; O 1.94 0.00 12.36; O 0.00 1.94 12.36; Ti 1.94 1.94 12.76; O 1.94 1.94 14.50; Pb 0.00 0.00 15.09; O 1.94 0.00 16.64; O 0.00 1.94 16.64; Ti 1.94 1.94 17.04; O 1.94 1.94 18.78; Pb 0.00 0.00 19.36; O 1.94 0.00 20.91; O 0.00 1.94 20.91; Ti 1.94 1.94 21.31; O 1.94 1.94 23.06; Pb 0.00 0.00 23.64; O 1.94 0.00 25.19; O 0.00 1.94 25.19; Ti 1.94 1.94 25.58; O 1.94 1.94 27.33; Pb 0.00 0.00 27.92; O 1.94 0.00 29.47; O 0.00 1.94 29.47; Ti 1.94 1.94 29.87; O 1.94 1.94 31.61; Pb 0.00 0.00 32.24; O 1.94 0.00 33.80; O 0.00 1.94 33.80; Sn 1.94 1.94 34.59; Pt 1.94 0.00 36.78; Pt 0.00 1.94 36.78; Pt 1.94 1.94 38.78; Pt 0.00 0.00 38.81; Pt 1.94 0.00 40.81; Pt 0.00 1.94 40.81"}}, "polarised_downwards": {"outcome": "It stays polar, with 99% of the bulk's polarisation across its middle.", "between_the_outermost_cation_planes_A": 33.58, "barriers_at_the_bottom_and_top_eV": {"HSE06's edges on r²SCAN+rVV10's line-up": {"for_electrons": [1.07, 1.24], "for_holes": [1.88, 1.7]}, "r²SCAN+rVV10": {"for_electrons": [0.54, 0.72], "for_holes": [1.5, 1.33]}, "PBEsol": {"for_electrons": [0.35, 0.65], "for_holes": [1.35, 1.05]}, "LDA": {"for_electrons": [0.3, 0.62], "for_holes": [1.34, 1.03]}, "RPBE": {"for_electrons": [0.39, 0.67], "for_holes": [1.39, 1.12]}, "PBEsol_on_a_finer_k-mesh": {"for_electrons": [0.34, 0.66], "for_holes": [1.36, 1.04]}}, "upward_field_in_the_film_MV_per_cm": {"r²SCAN+rVV10": 0.5, "PBEsol": 0.9, "LDA": 0.9, "RPBE": 0.8}, "r²SCAN+rVV10_in_the_middle": {"upward_polarisation_of_its_structure_at_no_field_uC_per_cm2": -90.8, "upward_displacement_field_uC_per_cm2": -90.5, "strain_across_the_film_percent": -0.1}, "r²SCAN+rVV10_cation_planes_from_the_bottom": {"height_A": [0.0, 1.97, 4.17, 6.11, 8.35, 10.29, 12.53, 14.47, 16.7, 18.64, 20.88, 22.82, 25.05, 26.99, 29.23, 31.14, 33.58], "cations'_offset_above_their_layer's_anions_A": [-0.42, -0.43, -0.34, -0.46, -0.34, -0.47, -0.34, -0.46, -0.34, -0.47, -0.34, -0.46, -0.34, -0.47, -0.32, -0.48, -0.53], "that_offset_in_the_bulk_A": [-0.34, -0.47, -0.34, -0.47, -0.34, -0.47, -0.34, -0.47, -0.34, -0.47, -0.34, -0.47, -0.34, -0.47, -0.34, -0.47, -0.34], "states_at_the_Fermi_level_per_eV_and_cation": [0.29, 0.042, 0.022, 0.00077, 0.0007, 1.9e-05, 3.5e-05, 1.3e-06, 2.2e-06, 5e-07, 4.5e-06, 8.9e-06, 5.6e-05, 9.5e-05, 0.0021, 0.0053, 0.028], "cations'_mean_Bader_charge_e": [2.12, 1.43, 2.29, 1.43, 2.29, 1.43, 2.29, 1.43, 2.29, 1.43, 2.29, 1.43, 2.29, 1.43, 2.29, 1.38, 2.51]}, "r²SCAN+rVV10_interfaces": {"bottom": {"outermost_cations_to_the_electrode's_first_plane_A": 2.07, "that_plane's_buckling_A": 0.0, "outermost_non-metals'_heights_beyond_those_cations_A": {"O": [-0.42, -0.42]}, "contacts_from_the_film_to_the_electrode": [{"pair": "Ti–Pt", "per_nm2": 26.6, "shortest_and_mean_A": [2.84, 2.84]}], "Bader_charge_of_the_electrode's_nearer_half_e_per_nm2": -2.13, "outermost_non-metals'_mean_Bader_charges_e": {"O": -1.19}, "search": "Of 4 structures relaxed on PET-MAD, no other was distinct and low enough to try in DFT."}, "top": {"outermost_cations_to_the_electrode's_first_plane_A": 2.66, "that_plane's_buckling_A": 0.0, "outermost_non-metals'_heights_beyond_those_cations_A": {"O": [0.53, 0.53]}, "contacts_from_the_film_to_the_electrode": [{"pair": "O–Pt", "per_nm2": 13.3, "shortest_and_mean_A": [2.13, 2.13]}, {"pair": "Sn–Pt", "per_nm2": 26.6, "shortest_and_mean_A": [3.29, 3.29]}], "Bader_charge_of_the_electrode's_nearer_half_e_per_nm2": 1.98, "outermost_non-metals'_mean_Bader_charges_e": {"O": -1.17}, "search": "Of 4 structures relaxed on PET-MAD, no other was distinct and low enough to try in DFT."}}, "r²SCAN+rVV10_structure": {"formula": "Sn1O26Pb8Ti8Pt10", "cell_A": [[3.879, 0.0, 0.0], [0.0, 3.879, 0.0], [0.0, 0.0, 46.403]]}}, "notes_on_the_results": {"doubts": ["With the film polarised upwards, in r²SCAN+rVV10 a band edge at a face is past the Fermi level, so carriers have spilled into the film. ", "In the capacitor that it's compared with, in PBEsol, LDA and RPBE a band edge at a face is within 0.3 eV of the Fermi level or past it, which may pin those methods there."]}, "run_times": ["r²SCAN+rVV10 relaxation of the film's bulk crystal in VASP (5 atoms): 538 s on 32 vCPUs (AMD EPYC).", "r²SCAN+rVV10, PBEsol, LDA, RPBE, TASK band edges of the film's bulk crystal in VASP (5 atoms): 48 s on 32 vCPUs (AMD EPYC).", "r²SCAN+rVV10, HSE06 band edges of the film's bulk crystal in VASP (5 atoms): 689 s on 32 vCPUs (AMD EPYC).", "r²SCAN+rVV10 Berry phases and PBEsol optical permittivity of the film's bulk crystal in VASP (5 atoms): 880 s on 32 vCPUs (AMD EPYC).", "r²SCAN+rVV10 relaxation of an electrode's bulk crystal in VASP (4 atoms): 309 s on 16 vCPUs (AMD EPYC).", "search for an interface's structure with the learned potential PET-MAD, 4 runs (28 atoms): 27 to 39 s each on 8 vCPUs (AMD EPYC, Intel Xeon).", "first relaxation of a capacitor with the learned potential PET-MAD, 3 runs (53 atoms): 13 to 21 s each on 8 vCPUs (AMD EPYC, Intel Xeon).", "r²SCAN+rVV10 relaxation of a capacitor in VASP, with steps from PET-MAD, 3 runs (53 atoms): 1,397 to 3,099 s each on 32 vCPUs (AMD EPYC).", "r²SCAN+rVV10 single point of a capacitor in VASP, with Bader charges by critic2, 3 runs (53 atoms): 335 to 470 s each on 32 vCPUs (AMD EPYC, Intel Xeon).", "PBEsol, LDA, RPBE single points of a capacitor in VASP, 3 runs (53 atoms): 327 to 365 s each on 32 vCPUs (AMD EPYC).", "PBEsol single point of a capacitor in VASP, 3 runs (53 atoms): 438 to 473 s each on 32 vCPUs (AMD EPYC).", "r²SCAN+rVV10 single point of a capacitor with spin in VASP, 3 runs (53 atoms): 1,232 to 1,646 s each on 32 vCPUs (AMD EPYC).", "single points of a capacitor in VASP, with no result, 2 runs: 592 to 654 s each on 32 vCPUs (AMD EPYC).", "r²SCAN+rVV10 band edges and Berry phase of a crystal that repeats the film's middle in VASP, 3 runs (5 atoms): 119 to 144 s each on 32 vCPUs (AMD EPYC).", "TASK single point of a capacitor in VASP (53 atoms): 406 s on 32 vCPUs (AMD EPYC)."]}